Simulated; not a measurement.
{"film": "Mo", "face": "Mo(111)", "precursor": "Mo(C6H6)2", "co_reactants": ["CH3OH"], "abbreviations": {"C6H6": "benzene, C6H6"}, "about": "A calculated cycle of thermal atomic layer deposition (ALD), in growth on one face of the film itself, so it says nothing of nucleation on another material. Its values are calculated, and use a measurement only where they say so. The precursor and the process may never have been tried, and volatility wasn't calculated. * marks an adsorbed species, (g) a gas and (s) a solid. Formulas show which atoms are joined, and no multiple bonds.", "caveat": "In rev-vdW-DF2's tests of this slab with Cl, CO and an adatom, a finer k-mesh than the energies' moved an energy of adsorption by up to 0.03 eV (1.5%), a wider cell (where the site was the same) by 0.010 eV (0.6%), and more held layers by 0.06 eV (3.7%), where the percentages are of those energies' mean size.", "series": ["Thermal ALD on Mo(111) with CH3OH, in which the metal's precursor changes", "Thermal ALD on Mo(111) from Mo(C6H6)2, in which the co-reactant changes", "Thermal ALD from Mo(C6H6)2 and CH3OH, in which the film or its face changes"], "conditions": "Mo(C6H6)2 at 10 Pa for 2 s, then CH3OH at 100 Pa for 10 s, each followed by 5 s in vacuum.", "method": {"slab": "The slab was cut from the crystal at rev-vdW-DF2's lattice (a = 3.149 Å), and is 9.7 Å thick, with its lowest 50% of atoms held. In rev-vdW-DF2 its surface energy is 8% above that of the lowest face that was tried, (110).", "dft": "Plane-wave PAW DFT in our DFT code. Each adsorbed fragment and each step was calculated alone on a slab about 11 to 14 Å wide. Learned potentials proposed poses and paths, and rev-vdW-DF2 gave the structures and the adsorbates' harmonic vibrations. r²SCAN+rVV10, optB88-vdW and RPBE are single points on those. optB88-vdW is close kin to rev-vdW-DF2, so their agreement shows little. RPBE has no dispersion, and can leave a molecule unbound on those structures, which acts as a false barrier to its landing, so its kinetics means little for bulky precursors.", "network": "The steps were listed by rule: the loss of each ligand, the scissions of small fragments, chosen transfers of H and of ligands, and the ways to volatile products. A step outside that list may be faster. A metal complex or silane that any of our cycles doses is taken only in the pose in which it lands, even where a step makes it on the face. Some have a form that is lower by 0.2 to about 2 eV, so such a step can be far too slow. A larger ligand breaks down only by the one or two routes that a rough search with the learned potential PET-MAD found easiest, and takes H in one order. That choice matters: for one Ru precursor, adding other cycles' carbon fragments cut the growth 7 to 600 times, and the precursor's own deposition thousands of times.", "rates": "Harmonic transition-state theory, on the adsorbates' own modes less a saddle's lowest, with those under 50 cm⁻¹ raised to that, and ideal gases with their full entropy. There's no tunnelling, and equivalent paths count once. Diffusion and a molecule's landing in its adsorbed state are assumed to have no barrier. An atom joins or leaves a solid, with no barrier, as a bare adatom. On a flat face a lone one usually lies well above the solid, so the last ligand may leave more easily at a real step or island. A metal atom can also do so with one of the face's O, as at a kink, and in a further run with one halogen. Either can give etching, which may or may not be real. Where DFT's layers of a compound film's own elements, or of Al or Zn, gather into islands, atoms also pass straight between those and the solids, which can speed etching as well as growth, though a step's values are a lone adatom's. Other atoms first have to leave theirs.", "simulation": "Our own mean-field rate equations, with 15 sites a nm² and nothing fitted to measurements, ran from the clean face for up to 100 cycles. Residues can go on building up for thousands, so even a growth that isn't marked as still changing may later fall, or stop. By-products never return, one with a metal, Si or B but no C or H leaves no faster than its vapour pressure in that functional allows (where it isn't also a reactant, and the calculated solids and 100 Pa of O2 can make it up; RPBE's is often many powers of ten above the others', and can give false etching), and the face keeps its structure. In a cycle, residues stay on top and block the face, and a solid that their chemical potentials favour is only noted. The precursor was also run by itself, on the steps that all its cycles on this face share, and once more with its metal's carbides, nitrides, oxides and phosphides free to grow and one atomic layer of the film within reach. Any carbon of its own can also become graphite, with no barrier, in a third such run, and in no other. In those three its own O, and its N except on a nitride, are crowded as its other fragments are. No other solid has a surface of its own, so the model can miss the growth of an oxide that ends a real window. The cycles ended sooner only where they repeated exactly, or were very slow to integrate. Any others are marked as still changing if their deposit varied by over 5% plus 0.005 atoms a nm² in the last 30, unless they swing. A swing's mean can depend on the time steps. Bare foreign adatoms that are under 1e-20 a site name no solid, unless the face also holds islands of them, or bare carbon chains.", "crowding": "A fragment's binding weakens as in DFT's layers of it, or of one with the same two or more atoms other than H, and steeply beyond the densest, which a small cell can make too sharp for a large ligand. Any other, and NH3, is raised by the layer's spreading pressure times its van der Waals footprint, and if it's volatile by at most its binding. Any attraction in DFT's layers is left out, unless single atoms gather into islands. A gas with a calculated vapour pressure counts as volatile above 1e-4 Pa, a sharp switch that can itself start or stop the growth. Only this cycle's own layers lend their curves, so another cycle on this face may crowd the same fragment differently. A molecule that may lie on top of the layer takes almost no room, so one that evaporates slowly can pile up past a layer. A metal complex's saddle is raised as its reactants are, and any other by the mean of its two sides. There are no hydrogen bonds between unlike species, so NH3 and H2O are hindered too much. In 5678 of our rev-vdW-DF2 calculations of a fragment or a saddle in a layer of another, made after this rule was chosen, the mean rise was 0.52 eV, and 0.80 eV by this rule, whose mean error was 0.50 eV (77% of the rises' mean size). 40% of those layers were of O, CO, Cl or F, and 75% on pure metals. A full layer can jam, since a step's products need their whole size in it, which can give a false lack of growth. Growth can be very sensitive to those sizes: making one residue 7% smaller cut one cycle's a hundredfold, and giving fragments that differ only in H their own sizes, in place of one, moved some onsets by over 200 K, in several functionals alike. The model also assumes that H crowds only H, that bare metal atoms crowd only each other, that a co-reactant's own O, N, halogen, Si, B, Al or Zn species crowd only each other (but for O beside a halide or oxide precursor), and that all the rest crowd each other. In DFT's layers those groups do crowd each other. The assumption stands in for a real layer's defects and for reactions on top of it, so the groups' amounts can add up to more than a real face holds. One further run has a single group. Where a layer was calculated in two cells, and its lone fragment binds more strongly in the wider one than in the narrower, that gain is left out, as is any smaller repulsion."}, "checks_against_measurements": ["This model missed our pass mark against published processes (70% of each outcome right, and temperatures within 50 K, better than guessing their median and 75% in order). So did an earlier version, whose cases guided its changes. It ran at its own doses, on flat faces, and is fitted to no case, but wasn't built blind to any. Growth counted, self-limited or not, at any temperature that the paper tried, unless one foreign solid stayed favoured. The figures are rev-vdW-DF2's. Its new cases are too few for a pass. Of 6 processes that grew the metal, it grew it in 3, but all of those are just old cases with one more dose. In 6 that grew an oxide or a nitride, it grew no metal, but nothing else either. For 7 precursors, its temperatures of decomposition were a mean 219 K from the published ones (42% of the absolute temperature; +162 K with its sign), or 120 K (23%; +40 K) if their carbon can become graphite, against 85 K for guessing their median. Many of the published ones are only upper bounds, and one is disputed. On the old cases, which are no test of the changes, it grew the metal in 19 of the 24 that did (RPBE in 4, and rev-vdW-DF2 in 2 if every adsorbate crowds every other), and wrongly in 3 of the 11 that didn't. It was off by 78 K (16%; +58 K) in 18 lowest reported temperatures of growth, against 47 K for guessing, and by 267 K (50%; +255 K) in 8 of decomposition, or 126 K (24%; +37 K) with graphite, against 86 K. Temperatures outside 50 to 650 °C count as those ends, and without graphite 9 of the 15 precursors didn't decompose below 650 °C. Most of the processes that grew the metal burn the ligands of Ru, Rh or Ir, and none confirms the model's growth from a chloride, or of a silicide or an aluminide.", "The model also missed our pass mark on published processes for Co, Cu, Ni, Pt, W and four nitrides, with no silicide or aluminide among them. They were listed beforehand, but the model was then changed after runs on closely related cycles, and a few weren't calculated. In rev-vdW-DF2 it grew the metal in 13 of 15 that did (7 if every adsorbate crowds every other, and 4 in RPBE), though two of those were only a Cu precursor's own decomposition. The count stayed at 13 until more of nitrogen's steps were added, which made it 14, but that came after these results had been seen, so the gain is no test. It grew the metal in just 2 of 12 more that had been set aside as poorer tests. It grew a conducting nitride in 2 of 10 that did, and only from 450 °C. Of 28 that gave an oxide, another nitride or nothing, it wrongly grew the conductor in 11 (4 with that crowding), and nothing in 14. With O₂ or O₃ as the only co-reactant, all 12 processes of Co, Cu, Ni and W really gave oxides, but it gave the metal in 7. It was off by a mean 122 K (23% of the absolute temperature; +89 K with its sign) in 11 lowest reported temperatures of growth, most of all on the nitrides, against 79 K for guessing their median. In 11 temperatures of decomposition, many only bounds and none on Cu or Ni, it was off by 264 K (51%; +264 K), or 135 K (26%; +84 K) with graphite, against 66 K. Those figures count as 650 °C the 2 that didn't grow below that, and the 7 that didn't decompose (1 with graphite).", "Against the tabulated enthalpies of 26 whole reactions of 12 precursors (halides, carbonyls and RuO₄), for each molecule of precursor, the mean absolute error was 1.57 eV (47% of the mean size) in rev-vdW-DF2, 1.59 (47%) in r²SCAN+rVV10, 1.94 (57%) in optB88-vdW and 1.76 (52%) in RPBE. Every one was too far uphill in every method, so the methods' spread doesn't show this error. VASP repeated three of them in all but RPBE, and was a further 0.05 to 0.36 eV uphill (2% to 13% of the error). In rev-vdW-DF2, 93 differences between them of over 0.3 eV (5.1 on average) were 15% off, and 95% had the right sign. So rev-vdW-DF2 missed our pass mark (0.5 eV and 15%). For 3 that burn two precursors' ligands, the mean absolute error was 5.53 eV (8.9% of the mean size) in rev-vdW-DF2, 4.46 (7.1%) in r²SCAN+rVV10, 5.67 (9.1%) in optB88-vdW and 4.88 (7.8%) in RPBE. So rev-vdW-DF2 missed our pass mark (the same).", "Against 15 barriers of small molecules on Ru, Rh, Ir and NiAl, derived from measurements (three are those of functionals that match molecular beams, one of them RPBE), the mean absolute error was 0.41 eV (46% of the mean size) in rev-vdW-DF2, 0.50 (55%) in r²SCAN+rVV10, 0.35 (39%) in optB88-vdW and 0.16 (18%) in RPBE. On average rev-vdW-DF2 put the 7 from the gas 0.56 eV (77%) too low, the 5 splittings on the surface 0.29 eV (31%) too low and the 3 recombinations 0.28 eV (22%) too high. In rev-vdW-DF2, 29 differences between them of over 0.2 eV (0.87 on average) were 58% off, and 86% had the right sign. So rev-vdW-DF2 missed our pass mark (0.2 eV and 25%, with differences under 50% off and 85% right in sign). RPBE met it. Trends between faces are barely tested. No measured case had a halogen, a precursor or a large ligand, or was on Mo or a silicide.", "Against 9 binding energies of H, O and small molecules on Ru, Rh and Ir, derived from measurements, the mean absolute error was 0.33 eV (29% of the mean size) in rev-vdW-DF2, 0.49 (43%) in r²SCAN+rVV10, 0.33 (29%) in optB88-vdW and 0.29 (25%) in RPBE. In rev-vdW-DF2, all of them were too strong. RPBE's error is mostly that of NH₃ and two alkanes, which it binds too weakly or not at all. In rev-vdW-DF2, 7 differences between them of over 0.2 eV (0.61 on average) were 25% off, and 100% had the right sign. So rev-vdW-DF2 missed our pass mark (0.2 eV and 25%, with differences under 50% off and 85% right in sign). Trends between faces are barely tested. No measured case had a halogen, a precursor or a large ligand, or was on Mo or a compound."], "this_network": {"fragments": 53, "steps": {"with a saddle": 74, "with no saddle on their lowest proposed path": 1, "with an estimated top": 1, "dropped, since a fragment of theirs falls apart by itself": 1}, "layers": 11}, "how_steps_are_given": "Each functional's list is the reaction energy and the barrier (electronic, in eV), and log10 of the rate constant per second at 200, 300 and 400 °C. All are for the bare face, and count from reactants that lie apart, so crowding changes them. A rate is the constant times each reactant's coverage, and a landing's is for one site at its dose's pressure. The bonds and the prefactor are rev-vdW-DF2's, and the prefactor goes with the electronic barrier at 300 °C. The lists of fastest steps rank only scissions, chosen transfers and desorption, and not additions or most other reverse steps, which may be faster.", "cycle": {"simulation": "rev-vdW-DF2's at 400 °C", "outcome": "no growth of Mo, with solid C favoured", "route": "A closed route for one unit of film, which doesn't run at any useful rate. It's pieced together from the commonest steps in any of that simulation's cycles, with a preference for taking up a co-reactant and for ordinary by-products.", "net": {"reaction": "Mo(C6H6)2(g) + 9 CH3OH(g) → Mo(s) + 9 CO(g) + 12 CH4(g)", "electronic energy, and free energy at 200, 300 and 400 °C with each gas at 1 bar, in eV": {"rev-vdW-DF2": [0.01, -8.67, -10.22, -11.76], "r²SCAN+rVV10": [0.13, -8.54, -10.1, -11.64], "optB88-vdW": [-0.8, -9.48, -11.03, -12.57], "RPBE": [-2.95, -11.63, -13.18, -14.72]}, "agreement": "The functionals agree on the sign at 300 °C, where they differ by up to 3.08 eV, or 28% of its mean size.", "by_other_methods": {"about": "Enthalpy at 298 K, partly from measurement. The gases and the solid's free atoms are in each method, in Gaussians, with rev-vdW-DF2's vibrations. The atoms condense by their elements' measured enthalpies of sublimation (CRC Handbook, 2000), and a compound forms from its elements in rev-vdW-DF2. It has no spin–orbit coupling, whose lowering of a heavy atom would put deposition further downhill. No rate or simulation uses it. Against the tabulated enthalpies of 12 reductions of gaseous halides and oxides by H₂, the mean absolute error was 0.46 eV (20% of the mean size) in ωB97M-V, 0.55 (23%) in ωB97M(2) and 0.35 (15%) in CCSD(T). So ωB97M-V missed our pass mark (0.5 eV and 15%). On the 26 reactions by which the slabs' methods were checked, the mean absolute error was 0.72 eV (21% of the mean size) in ωB97M-V, 0.85 (25%) in ωB97M(2) and 0.32 (9.4%) in CCSD(T). On the 3 that burn ligands, the mean absolute error was 1.68 eV (2.7% of the mean size) in ωB97M-V, 1.68 (2.7%) in ωB97M(2) and 0.32 (2.1%) in CCSD(T) (on the 1 that gave a value). No scored case had Rh or Ir.", "enthalpy_at_25_°C_eV": {"CCSD(T)": -4.37, "ωB97M-V": -4.43, "ωB97M(2)": -4.01}}}, "doses": [{"dose": "Mo(C6H6)2", "sum": "Mo(C6H6)2(g) → Mo(s) + 2 CCCHCHCC* + 8 H*", "steps": [{"step": "Mo(C6H6)2(g) → Mo(C6H6)2*", "rev-vdW-DF2": [-1.42, 0.0, 3.7, 3.7, 3.6], "r²SCAN+rVV10": [-1.73, 0.0, 3.7, 3.7, 3.6], "optB88-vdW": [-1.37, 0.0, 3.7, 3.7, 3.6], "RPBE": [0.3, 0.3, -2.8, -2.2, -1.8]}, {"step": "Mo(C6H6)2* → Mo(cyclo[CCHCHCHCHCH])(C6H6)* + H*", "rev-vdW-DF2": [-3.91, 0.54, 8.9, 9.8, 10.3], "r²SCAN+rVV10": [-4.18, 0.61, 8.2, 9.1, 9.8], "optB88-vdW": [-3.75, 0.56, 8.7, 9.6, 10.2], "RPBE": [-2.92, 0.63, 8.0, 9.0, 9.7], "bonds_at_the_saddle": "C–H 1.66 Å", "log10_prefactor": 14.5}, {"step": "Mo(cyclo[CCHCHCHCHCH])(C6H6)* → Mo(C6H6)* + cyclo[CCHCHCHCHCH]*", "rev-vdW-DF2": [-0.22, 0.19, 11.1, 11.4, 11.5], "r²SCAN+rVV10": [-0.32, 0.11, 11.9, 12.0, 12.1], "optB88-vdW": [-0.17, 0.35, 9.5, 10.0, 10.4], "RPBE": [-0.56, 0.38, 9.1, 9.7, 10.1], "bonds_at_the_saddle": "Mo–C 3.35 Å", "log10_prefactor": 13.0}, {"step": "Mo(C6H6)* → Mo(cyclo[CCHCHCHCHCH])* + H*", "rev-vdW-DF2": [-0.16, 0.82, 5.8, 6.9, 7.8], "r²SCAN+rVV10": [-0.26, 0.86, 5.3, 6.6, 7.5], "optB88-vdW": [-0.06, 0.94, 4.6, 5.9, 6.9], "RPBE": [0.25, 1.28, 0.9, 2.9, 4.3], "bonds_at_the_saddle": "C–H 1.74 Å", "log10_prefactor": 14.1}, {"step": "Mo(cyclo[CCHCHCHCHCH])* → Mo* + cyclo[CCHCHCHCHCH]*", "note": "Its lowest proposed path had no saddle. Any further barrier is the height of a pose on that path over the lowest one.", "rev-vdW-DF2": [0.67, 3.1, 5.1, 6.6], "r²SCAN+rVV10": [0.7, 1.19, 2.4, 4.5, 6.1], "optB88-vdW": [0.7, 1.16, 2.6, 4.8, 6.3], "RPBE": [0.77, 1.26, 1.6, 3.9, 5.5], "log10_prefactor": 15.0}, {"step": "cyclo[CCHCHCHCHCH]* → CHCHCHCHCCH*", "times": "2", "rev-vdW-DF2": [-0.45, 0.55, 7.7, 8.7, 9.4], "r²SCAN+rVV10": [-0.5, 0.58, 7.4, 8.4, 9.2], "optB88-vdW": [-0.41, 0.58, 7.4, 8.4, 9.2], "RPBE": [-0.4, 0.6, 7.3, 8.3, 9.1], "bonds_at_the_saddle": "C–C 2.07 Å", "log10_prefactor": 13.6}, {"step": "CHCHCHCHCCH* → CHCCHCHCCH* + H*", "times": "2", "rev-vdW-DF2": [-1.06, 0.15, 13.0, 13.0, 13.0], "r²SCAN+rVV10": [-1.14, 0.17, 12.8, 12.8, 12.8], "optB88-vdW": [-0.9, 0.35, 10.9, 11.2, 11.5], "RPBE": [-0.81, 0.44, 9.9, 10.4, 10.8], "bonds_at_the_saddle": "C–H 1.43 Å", "log10_prefactor": 14.3}, {"step": "CHCCHCHCCH* → CHCCHCHCC* + H*", "times": "2", "rev-vdW-DF2": [-0.26, 0.56, 8.4, 9.2, 9.9], "r²SCAN+rVV10": [-0.31, 0.57, 8.2, 9.1, 9.8], "optB88-vdW": [-0.26, 0.59, 8.0, 8.9, 9.6], "RPBE": [-0.29, 0.56, 8.3, 9.2, 9.8], "bonds_at_the_saddle": "C–H 1.54 Å", "log10_prefactor": 14.1}, {"step": "CHCCHCHCC* → CCCHCHCC* + H*", "times": "2", "rev-vdW-DF2": [-0.22, 0.54, 8.5, 9.3, 10.0], "r²SCAN+rVV10": [-0.27, 0.54, 8.5, 9.4, 10.0], "optB88-vdW": [-0.22, 0.58, 8.1, 9.0, 9.7], "RPBE": [-0.25, 0.55, 8.4, 9.3, 9.9], "bonds_at_the_saddle": "C–H 1.52 Å", "log10_prefactor": 14.1}, {"step": "Mo* → Mo(s)", "reaction_energy_eV": {"rev-vdW-DF2": -0.21, "r²SCAN+rVV10": -0.24, "optB88-vdW": -0.19, "RPBE": -0.17}}]}, {"dose": "CH3OH", "sum": "2 CCCHCHCC* + 9 CH3OH(g) + 8 H* → 9 CO(g) + 12 CH4(g)", "steps": [{"step": "CCCHCHCC* → CHCHCC* + C2*", "times": "2", "rev-vdW-DF2": [-0.01, 1.27, 0.2, 2.4, 4.1], "r²SCAN+rVV10": [-0.14, 1.25, 0.3, 2.6, 4.2], "optB88-vdW": [0.0, 1.31, -0.3, 2.0, 3.7], "RPBE": [-0.04, 1.34, -0.6, 1.8, 3.5], "bonds_at_the_saddle": "C–C 1.68 Å", "log10_prefactor": 13.6}, {"step": "CHCHCC* → C2H2* + C2*", "times": "2", "rev-vdW-DF2": [-0.66, 0.55, 7.6, 8.5, 9.2], "r²SCAN+rVV10": [-0.75, 0.56, 7.5, 8.5, 9.2], "optB88-vdW": [-0.54, 0.57, 7.4, 8.4, 9.1], "RPBE": [-0.45, 0.58, 7.3, 8.3, 9.0], "bonds_at_the_saddle": "C–C 1.86 Å", "log10_prefactor": 13.4}, {"step": "CH3OH(g) → CH3OH*", "times": "9", "rev-vdW-DF2": [-0.91, 0.0, 5.2, 5.1, 5.1], "r²SCAN+rVV10": [-1.03, 0.0, 5.2, 5.1, 5.1], "optB88-vdW": [-0.93, 0.0, 5.2, 5.1, 5.1], "RPBE": [-0.39, 0.0, 5.2, 5.1, 4.9]}, {"step": "CH3OH* → CH3O* + H*", "times": "9", "rev-vdW-DF2": [-1.11, 0.43, 10.4, 10.8, 11.2], "r²SCAN+rVV10": [-1.26, 0.49, 9.7, 10.3, 10.7], "optB88-vdW": [-1.16, 0.43, 10.3, 10.8, 11.1], "RPBE": [-0.92, 0.54, 9.2, 9.9, 10.4], "bonds_at_the_saddle": "O–H 1.31 Å", "log10_prefactor": 14.6}, {"step": "CH3O* → CH3* + O*", "times": "9", "rev-vdW-DF2": [-1.02, 1.23, 0.7, 2.8, 4.3], "r²SCAN+rVV10": [1.37, -0.8, 1.6, 3.3], "optB88-vdW": [-0.97, 1.27, 0.3, 2.5, 4.0], "RPBE": [-0.76, 1.34, -0.5, 1.8, 3.5], "bonds_at_the_saddle": "C–O 1.93 Å", "log10_prefactor": 13.6}, {"step": "C2H2* → CHC* + H*", "times": "2", "rev-vdW-DF2": [-0.32, 0.51, 8.8, 9.6, 10.2], "r²SCAN+rVV10": [-0.39, 0.51, 8.8, 9.6, 10.1], "optB88-vdW": [-0.33, 0.54, 8.4, 9.3, 9.9], "RPBE": [-0.34, 0.52, 8.7, 9.5, 10.1], "bonds_at_the_saddle": "C–H 1.56 Å", "log10_prefactor": 14.1}, {"step": "CHC* → C2* + H*", "times": "2", "rev-vdW-DF2": [-0.3, 0.45, 9.4, 10.1, 10.6], "r²SCAN+rVV10": [-0.37, 0.44, 9.4, 10.1, 10.6], "optB88-vdW": [-0.32, 0.48, 9.1, 9.8, 10.3], "RPBE": [-0.32, 0.45, 9.3, 10.0, 10.5], "bonds_at_the_saddle": "C–H 1.50 Å", "log10_prefactor": 14.0}, {"step": "C2* → 2 C*", "times": "6", "rev-vdW-DF2": [0.78, 2.05, -8.8, -5.0, -2.3], "r²SCAN+rVV10": [0.82, 2.1, -9.3, -5.4, -2.7], "optB88-vdW": [0.76, 1.94, -7.6, -4.0, -1.5], "RPBE": [0.76, 1.92, -7.4, -3.8, -1.3], "bonds_at_the_saddle": "C–C 3.21 Å", "log10_prefactor": 13.1}, {"step": "C* + H* → CH*", "times": "3", "rev-vdW-DF2": [-0.03, 0.75, 5.6, 7.0, 7.9], "r²SCAN+rVV10": [0.04, 0.82, 4.9, 6.4, 7.4], "optB88-vdW": [-0.02, 0.82, 4.9, 6.4, 7.4], "RPBE": [0.0, 0.77, 5.4, 6.8, 7.8], "bonds_at_the_saddle": "C–H 1.49 Å", "log10_prefactor": 13.6}, {"step": "CH* + H* → CH2*", "times": "3", "rev-vdW-DF2": [0.5, 0.77, 4.8, 6.3, 7.2], "r²SCAN+rVV10": [0.56, 0.82, 4.3, 5.8, 6.9], "optB88-vdW": [0.43, 0.84, 4.1, 5.6, 6.7], "RPBE": [0.35, 0.78, 4.7, 6.1, 7.1], "bonds_at_the_saddle": "C–H 1.43 Å", "log10_prefactor": 13.0}, {"step": "CH2* + H* → CH3*", "times": "3", "rev-vdW-DF2": [0.08, 0.78, 4.5, 5.9, 6.9], "r²SCAN+rVV10": [0.08, 0.85, 3.8, 5.3, 6.4], "optB88-vdW": [0.07, 0.83, 3.9, 5.4, 6.5], "RPBE": [0.05, 0.82, 4.0, 5.5, 6.6], "bonds_at_the_saddle": "C–H 1.61 Å", "log10_prefactor": 12.8}, {"step": "CH3* + H* → CH4*", "times": "12", "rev-vdW-DF2": [0.36, 1.0, 3.0, 5.0, 6.3], "r²SCAN+rVV10": [0.49, 1.17, 1.3, 3.5, 5.1], "optB88-vdW": [0.31, 1.01, 3.0, 4.9, 6.3], "RPBE": [0.09, 0.86, 4.6, 6.2, 7.4], "bonds_at_the_saddle": "C–H 1.59 Å", "log10_prefactor": 13.8}, {"step": "CH4* → CH4(g)", "times": "12", "rev-vdW-DF2": [0.18, 0.18, 11.3, 11.5, 11.6], "r²SCAN+rVV10": [0.27, 0.27, 10.4, 10.7, 10.9], "optB88-vdW": [0.2, 0.2, 11.1, 11.3, 11.4], "RPBE": [-0.12, 0.0, 13.0, 13.1, 13.1], "log10_prefactor": 13.1}, {"step": "C* + O* → CO*", "times": "9", "rev-vdW-DF2": [0.9, 1.55, -2.9, -0.1, 1.9], "r²SCAN+rVV10": [0.99, 1.65, -4.0, -1.0, 1.2], "optB88-vdW": [0.9, 1.55, -3.0, -0.1, 1.9], "RPBE": [0.62, 1.44, -1.8, 0.8, 2.7], "bonds_at_the_saddle": "C–O 1.76 Å", "log10_prefactor": 13.5}, {"step": "CO* → CO(g)", "times": "9", "rev-vdW-DF2": [2.03, 2.03, -5.0, -1.3, 1.3], "r²SCAN+rVV10": [2.18, 2.18, -6.6, -2.6, 0.1], "optB88-vdW": [1.92, 1.92, -3.8, -0.3, 2.1], "RPBE": [1.42, 1.42, 1.5, 4.0, 5.8], "log10_prefactor": 16.6}]}]}, "competing_reactions": {"fastest_steps_of_each_reactant_and_ligand": {"Mo(C6H6)2*": [{"step": "Mo(C6H6)2* → Mo(cyclo[CCHCHCHCHCH])(C6H6)* + H*", "values": "as above"}, {"step": "Mo(C6H6)2* → Mo(C6H6)2(g)", "rev-vdW-DF2": [1.42, 1.42, 1.2, 3.9, 5.7], "r²SCAN+rVV10": [1.73, 1.73, -2.1, 1.1, 3.3], "optB88-vdW": [1.37, 1.37, 1.7, 4.3, 6.0], "RPBE": [-0.3, 0.0, 13.0, 13.1, 13.1], "log10_prefactor": 16.3}, {"step": "Mo(C6H6)2* → Mo(C6H6)* + C6H6*", "note": "Its top isn't a converged saddle, but is held where a learned potential's was.", "rev-vdW-DF2": [-4.2, -3.0, -0.2, 1.8], "r²SCAN+rVV10": [-4.49, -3.0, -0.2, 1.8], "optB88-vdW": [-4.08, 1.53, -2.6, 0.1, 2.0], "RPBE": [-3.66, 1.53, -2.7, 0.1, 2.0], "log10_prefactor": 13.5}], "CH3OH*": [{"step": "CH3OH* → CH3O* + H*", "values": "as above"}, {"step": "CH3OH* → CH3OH(g)", "rev-vdW-DF2": [0.91, 0.91, 6.9, 8.4, 9.4], "r²SCAN+rVV10": [1.03, 1.03, 5.5, 7.3, 8.5], "optB88-vdW": [0.93, 0.93, 6.6, 8.2, 9.2], "RPBE": [0.39, 0.39, 12.4, 12.9, 13.1], "log10_prefactor": 16.3}, {"step": "CH3OH* → CH2OH* + H*", "rev-vdW-DF2": [-0.33, 0.81, 5.3, 6.5, 7.4], "r²SCAN+rVV10": [-0.47, 0.86, 4.8, 6.1, 7.1], "optB88-vdW": [-0.28, 0.88, 4.6, 5.9, 6.9], "RPBE": [-0.07, 0.92, 4.1, 5.6, 6.6], "bonds_at_the_saddle": "C–H 1.48 Å", "log10_prefactor": 13.7}], "C6H6*": [{"step": "C6H6* → cyclo[CCHCHCHCHCH]* + H*", "rev-vdW-DF2": [0.07, 1.04, 3.4, 5.2, 6.5], "r²SCAN+rVV10": [-0.01, 1.14, 2.3, 4.3, 5.7], "optB88-vdW": [0.16, 0.98, 4.1, 5.7, 6.9], "RPBE": [0.18, 1.01, 3.7, 5.5, 6.7], "bonds_at_the_saddle": "C–H 1.78 Å", "log10_prefactor": 14.3}, {"step": "C6H6* → C6H6(g)", "rev-vdW-DF2": [1.95, 1.95, -4.7, -1.0, 1.5], "r²SCAN+rVV10": [2.27, 2.27, -8.1, -3.8, -0.8], "optB88-vdW": [1.79, 1.79, -3.0, 0.4, 2.8], "RPBE": [0.43, 0.43, 11.5, 12.4, 13.0], "log10_prefactor": 16.2}]}, "the_precursor_alone": {"about": "One dose and purge of the precursor on the clean face at 400 °C, in rev-vdW-DF2's simulation.", "gases_given_off_less_taken_up_per_nm2": {"H2(g)": 6.0, "Mo(C6H6)2(g)": -1.0}, "left_on_each_nm2": {"C2*": 5.8, "Mo*": 0.97, "CCCHCHCC*": 0.084}, "one_of_its_routes": "Mo(C6H6)2(g) → Mo(s) + 6 H2(g) + 6 C2*", "steps": [{"step": "Mo(C6H6)2(g) → Mo(C6H6)2*", "values": "as above"}, {"step": "Mo(C6H6)2* → Mo(cyclo[CCHCHCHCHCH])(C6H6)* + H*", "values": "as above"}, {"step": "Mo(cyclo[CCHCHCHCHCH])(C6H6)* → Mo(C6H6)* + cyclo[CCHCHCHCHCH]*", "values": "as above"}, {"step": "Mo(C6H6)* → Mo(cyclo[CCHCHCHCHCH])* + H*", "values": "as above"}, {"step": "Mo(cyclo[CCHCHCHCHCH])* → Mo* + cyclo[CCHCHCHCHCH]*", "values": "as above"}, {"step": "cyclo[CCHCHCHCHCH]* → CHCHCHCHCCH*", "times": "2", "values": "as above"}, {"step": "CHCHCHCHCCH* → CHCCHCHCCH* + H*", "times": "2", "values": "as above"}, {"step": "CHCCHCHCCH* → CHCCHCHCC* + H*", "times": "2", "values": "as above"}, {"step": "CHCCHCHCC* → CCCHCHCC* + H*", "times": "2", "values": "as above"}, {"step": "CCCHCHCC* → CHCHCC* + C2*", "times": "2", "values": "as above"}, {"step": "CHCHCC* → C2H2* + C2*", "times": "2", "values": "as above"}, {"step": "C2H2* → CHC* + H*", "times": "2", "values": "as above"}, {"step": "CHC* → C2* + H*", "times": "2", "values": "as above"}, {"step": "2 H* → H2*", "times": "6", "rev-vdW-DF2": [0.9, 1.0, 2.9, 4.7, 6.0], "r²SCAN+rVV10": [1.05, 1.12, 1.6, 3.7, 5.1], "optB88-vdW": [0.91, 1.03, 2.6, 4.5, 5.8], "RPBE": [0.9, 1.0, 2.9, 4.7, 6.0], "bonds_at_the_saddle": "H–H 1.21 Å", "log10_prefactor": 13.5}, {"step": "H2* → H2(g)", "times": "6", "rev-vdW-DF2": [0.22, 0.22, 12.4, 12.7, 12.9], "r²SCAN+rVV10": [0.3, 0.3, 11.6, 12.0, 12.3], "optB88-vdW": [0.19, 0.19, 12.8, 13.0, 13.1], "RPBE": [0.03, 0.03, 13.0, 13.1, 13.1], "log10_prefactor": 14.7}, {"step": "Mo* → Mo(s)", "values": "as above"}]}, "by_thermodynamics": {"about": "Each reactant's most favourable overall reaction by itself or with the film, whatever its rate, among the calculated solids and this network's gases, by rev-vdW-DF2's free energy at 300 °C.", "Mo(C6H6)2": {"reaction": "23 Mo(s) + Mo(C6H6)2(g) → 12 Mo2C(s) + 6 H2(g)", "electronic energy, and free energy at 200, 300 and 400 °C with each gas at 1 bar, in eV": {"rev-vdW-DF2": [-8.55, -12.9, -13.48, -14.09], "r²SCAN+rVV10": [-7.4, -11.75, -12.33, -12.94], "optB88-vdW": [-7.96, -12.31, -12.89, -13.5], "RPBE": [-5.19, -9.54, -10.11, -10.73]}, "agreement": "The functionals agree on the sign at 300 °C, where they differ by up to 3.37 eV, or 28% of its mean size."}, "CH3OH": {"reaction": "5/2 Mo(s) + CH3OH(g) → Mo2C(s) + 1/2 MoO2(s) + 2 H2(g)", "electronic energy, and free energy at 200, 300 and 400 °C with each gas at 1 bar, in eV": {"rev-vdW-DF2": [-1.41, -2.13, -2.19, -2.26], "r²SCAN+rVV10": [-1.32, -2.03, -2.09, -2.16], "optB88-vdW": [-1.53, -2.25, -2.31, -2.38], "RPBE": [-0.63, -1.35, -1.41, -1.48]}, "agreement": "The functionals agree on the sign at 300 °C, where they differ by up to 0.90 eV, or 45% of its mean size."}}, "decomposition_in_the_gas": {"method": "Single points in Gaussian bases in our DFT code, on PBE0-D3(BJ) structures, for the single steps that a search with the learned potential OrbMol-v2 found likeliest. Saddles have transition-state theory's rates, and bonds that break without one a ceiling, from rejoining at every collision. The rates are for 10 Pa of the vapour in 100 Pa of N2, and are forward ones alone, so less is lost where the products rejoin. Surfaces, chains and routes of several steps aren't counted, and can be far faster. Against 5 measured rates of silanes' and aluminium alkyls' eliminations at high pressure, the rates were off by a mean factor of 18.1 in ωB97M-V, 19.8 in PBE0-D3(BJ) and 86.0 in r²SCAN-D4. As free-energy barriers, in ωB97M-V, 8 differences between them of over 0.2 eV (0.68 on average) were 29% off, and 100% had the right sign. So ωB97M-V missed our pass mark (tenfold, with differences under 50% off and 85% right in sign). No transition metal's rate was checked, nor the slowing at low pressure. These rates aren't in the simulation.", "Mo(C6H6)2": {"fastest_at_400_°C": "Mo(C6H6)2 → Mo(C6H6) + C6H6", "doubts": ["Some of these results are doubtful; see the notes after them."], "log10 of a ceiling on the calculated channels' forward rate per second at 200, 300 and 400 °C": {"ωB97M-V": [-17.1, -10.8, -6.5], "PBE0-D3(BJ)": [-18.5, -12.0, -7.5], "r²SCAN-D4": [-19.0, -12.4, -7.8], "ωB97M(2)": [-22.4, -15.2, -10.2], "CCSD(T)": [-21.3, -14.3, -9.4]}, "notes_on_the_results": {"doubts": ["ωB97M-V's energy of Mo(C6H6)2 → Mo(C6H6) + C6H6 is 38 kJ/mol below CCSD(T)'s 370 (both electronic), so the main value is unsure."]}}, "CH3OH": {"fastest_at_400_°C": "CH3OH → CH3 + OH", "log10 of a ceiling on the calculated channels' forward rate per second at 200, 300 and 400 °C": {"ωB97M-V": [-27.2, -20.1, -15.0], "PBE0-D3(BJ)": [-26.3, -19.3, -14.4], "r²SCAN-D4": [-24.5, -17.9, -13.2], "ωB97M(2)": [-27.5, -20.3, -15.2], "CCSD(T)": [-26.8, -19.7, -14.8]}}}}, "simulated_growth": {"about": "Simulated every 25 °C. Growth is the metal's atoms a nm² in the last cycle, and counts from 0.15. It's unlimited, as in chemical vapour deposition, if it's over 30 or if a dose of the precursor by itself still deposits over a quarter as much after 200 to 1,900 s of it, on the shared steps, which lack any traps or routes that this cycle's add. That deposit may then still be changing, by tenfold or more. What one reactant deposits otherwise is named at about that share, and etching is a net loss of the metal. Such rates assume an endless supply of gas. Self-limited growth needn't be saturated, since the cycle may clear the residues that stop a reactant by itself. A window is where growth is self-limited, the metal's share of the deposit is within 9 at.% of the film's, the precursor doesn't go on depositing with its residues, and no foreign solid is named. One is named only if it's favoured at the end of every dose (in unlimited growth, of the precursor's), among the elements and the incomplete set of compounds, nearly all binary, that were calculated. The face also has to hold over one atom a nm² of each of its foreign elements, even if only in whole ligands, so a solid may be favoured within a window too. Of several, the one that gains most for each of its atoms is named, though another may be more stable. All four functionals put every checked deposition from a halide, a carbonyl or RuO4 too far uphill, by about half of its enthalpy's mean size, so a lack of growth, or etching, may be false even where they agree.", "doubt": "The precursor's carbon has no sink in the model's main runs, so any that stays shuts the face, and limits the growth by assumption. A lack of deposition by the precursor alone, or a window's upper end, is therefore no sign that it's stable. In the other limit, if its carbon can also become graphite with no barrier, which may be too easy, the precursor alone first goes on depositing at 250 °C in rev-vdW-DF2. Only bare C atoms and chains become graphite, so any other fragments can jam the face, and delay that by over 100 K.", "rev-vdW-DF2": {"outcomes": {"50 °C": "no growth of Mo, with solid MoC favoured", "75 to 550 °C": "no growth of Mo, with solid C favoured", "575 to 625 °C": "no growth of Mo, with solid MoC favoured", "650 °C": "no growth of Mo, with solid C favoured"}, "°C": [100, 150, 200, 250, 300, 350, 400], "Mo in a cycle": [0, 0, 0, 0, 0, 0, 0], "Mo from the precursor alone, with no sink for its carbon": [0, 0, 0, 0, 0, 0, 0], "Mo from the precursor alone, if its residues can form solids, and its carbon graphite, with no barrier": [0, 0, 0.11, 0.17, 0.28, 0.41, 0.6], "C left in broken ligands by its first dose": [16, 17, 15, 14, 13, 12, 12], "at_400_°C_where_the_cycles_give_no_growth": {"left_on_each_nm2": {"C2*": 6.2, "Mo*": 0.97, "O*": 0.09}}}, "r²SCAN+rVV10": {"outcomes": {"50 °C": "no growth of Mo, with solid MoC favoured", "75 to 650 °C": "no growth of Mo, with solid C favoured"}, "°C": [100, 150, 200, 250, 300, 350, 400], "Mo in a cycle": [0, 0, 0, 0, 0, 0, 0], "Mo from the precursor alone, with no sink for its carbon": [0, 0, 0, 0, 0, 0, 0], "Mo from the precursor alone, if its residues can form solids, and its carbon graphite, with no barrier": [0.01, 0, 0.057, 0.096, 0.16, 0.23, 0.35], "C left in broken ligands by its first dose": [16, 14, 13, 13, 13, 12, 12], "at_400_°C_where_the_cycles_give_no_growth": {"left_on_each_nm2": {"C2*": 6.2, "Mo*": 0.56, "O*": 0.089}}}, "optB88-vdW": {"outcomes": {"50 °C": "no growth of Mo, with solid MoC favoured", "75 to 650 °C": "no growth of Mo, with solid C favoured"}, "°C": [100, 150, 200, 250, 300, 350, 400], "Mo in a cycle": [0, 0, 0, 0, 0, 0, 0], "Mo from the precursor alone, with no sink for its carbon": [0, 0, 0, 0, 0, 0, 0], "Mo from the precursor alone, if its residues can form solids, and its carbon graphite, with no barrier": [0, 0, 0, 1.0, 1.2, 1.4, 1.6], "C left in broken ligands by its first dose": [14, 14, 14, 14, 14, 13, 13], "at_400_°C_where_the_cycles_give_no_growth": {"left_on_each_nm2": {"C2*": 6.7, "Mo*": 1.2, "O*": 0.58}}}, "RPBE": {"outcomes": {"50 to 650 °C": "no growth of Mo, with solid Mo2C favoured"}, "°C": [100, 150, 200, 250, 300, 350, 400], "Mo in a cycle": [0, 0, 0, 0, 0, 0, 0], "Mo from the precursor alone, with no sink for its carbon": [0, 0, 0, 0, 0, 0, 0], "Mo from the precursor alone, if its residues can form solids, and its carbon graphite, with no barrier": [0, 0, 0, 0, 0, 0, 0], "C left in broken ligands by its first dose": [0, 0, 0, 0, 0, 0, 0], "at_400_°C_where_the_cycles_give_no_growth": {"left_on_each_nm2": {"O*": 8.1, "C2*": 5.5, "Mo*": 1.9, "C*": 0.39}, "most_limiting_step": "Mo(C6H6)2* → Mo(cyclo[CCHCHCHCHCH])(C6H6)* + H*, in the dose and purge of Mo(C6H6)2. Its barrier on the bare face is 0.63 eV. Made ten times faster both ways, it raises the growth a few cycles later from 7.9e-05 to 0.00078, the most of 1 tried that pile up no residue. Over the last 20 of 200 more cycles the mean growth is 0.00078 with that haste, and 7.9e-05 without."}}, "rev-vdW-DF2, if every adsorbate crowds every other": {"50 to 75 °C": "no growth of Mo, with solid C favoured", "100 to 125 °C": "no growth of Mo, with solid MoC favoured", "150 to 425 °C": "no growth of Mo, with solid C favoured", "450 to 650 °C": "no growth of Mo, with solid MoC favoured"}}, "one_simulated_cycle": {"about": "Cycle 100 of rev-vdW-DF2's simulation at 400 °C, on each nm². Only the largest amounts are given.", "doses": [{"dose": "Mo(C6H6)2", "gases_given_off_less_taken_up": {}, "left_after_its_purge": {"C2*": 6.2, "Mo*": 0.97, "O*": 0.089}}, {"dose": "CH3OH", "gases_given_off_less_taken_up": {"H2(g)": 0.54, "CH3OH(g)": -0.54, "HCHO(g)": 0.54}, "left_after_its_purge": {"C2*": 6.2, "Mo*": 0.97, "O*": 0.09}}]}, "simulated_window_up_to_400_°C": {"rev-vdW-DF2": "none", "r²SCAN+rVV10": "none", "optB88-vdW": "none", "RPBE": "none", "agreement": "No functional has one.", "rev-vdW-DF2, if every adsorbate crowds every other": "none"}}